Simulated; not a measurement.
{"material": "amorphous Ge₂₅Ga₂₀As₆Se₄₉", "nominal_atomic_percent": {"As": 6.0, "Ga": 20.0, "Ge": 25.0, "Se": 49.0}, "how_its_cells_were_made": "A learned potential (a NEP) cooled 6 melts of about 100 atoms (starting temperature 1200 K) at 0.7 K/ps, under 0.3 GPa, and another, PET-MAD, annealed them. VASP, in r²SCAN+rVV10 without spin, then relaxed each glass's atoms and volume at 0 K. The melts were cooled under a load, which was chosen to bring six trial glasses near their measured densities. So fast a quench leaves more disorder than a real glass has, and the composition may really crystallise or unmix.", "cell": "Number 3 of 6. One cell's values scatter about the glass's.", "atoms_in_the_cell": {"As": 6, "Ga": 20, "Ge": 25, "Se": 49}, "structure": {"method": "A learned potential's quench, last relaxed in r²SCAN+rVV10 by our DFT code.", "cubic_cell_side_angstrom": 13.711, "positions_angstrom": {"As": [[1.45, 0.28, 3.05], [11.15, 13.04, 3.65], [12.11, 1.09, 7.0], [5.39, 0.87, 12.32], [4.67, 2.91, 8.92], [0.76, 1.2, 6.87]], "Ga": [[2.26, 8.11, 0.21], [8.97, 10.02, 7.71], [11.48, 6.37, 13.7], [13.69, 12.02, 12.6], [4.18, 8.98, 5.84], [4.87, 1.66, 4.84], [5.76, 5.44, 6.24], [6.16, 8.52, 2.03], [3.28, 6.83, 7.93], [4.52, 9.79, 12.14], [2.01, 4.36, 0.13], [0.14, 8.85, 6.23], [13.65, 7.86, 2.34], [6.25, 11.99, 5.73], [11.81, 8.74, 10.65], [7.62, 3.49, 0.58], [7.39, 11.3, 13.64], [8.31, 8.65, 12.11], [4.74, 3.09, 11.44], [4.94, 6.13, 12.83]], "Ge": [[1.2, 2.11, 4.65], [8.87, 11.98, 3.02], [3.44, 13.17, 11.92], [8.23, 2.7, 7.4], [10.89, 4.22, 1.03], [11.11, 10.27, 0.94], [12.15, 0.7, 9.41], [0.85, 7.16, 7.99], [0.22, 12.79, 10.28], [11.88, 5.34, 5.16], [1.23, 3.09, 8.6], [12.83, 2.86, 1.63], [10.62, 3.14, 6.3], [11.07, 12.78, 6.15], [12.84, 0.49, 2.19], [3.08, 11.29, 8.33], [2.87, 1.38, 1.08], [8.81, 6.54, 7.52], [11.97, 10.47, 5.8], [11.79, 5.15, 8.72], [3.12, 12.01, 3.87], [10.39, 11.91, 11.25], [8.83, 13.66, 6.98], [6.36, 1.32, 0.85], [9.85, 4.8, 3.23]], "Se": [[1.43, 9.62, 1.86], [3.17, 3.21, 5.32], [3.06, 4.95, 11.71], [0.2, 3.94, 3.46], [6.64, 3.24, 5.48], [6.78, 1.81, 9.18], [8.61, 9.33, 0.72], [5.16, 10.76, 0.55], [7.76, 13.53, 4.63], [9.71, 2.72, 13.4], [8.61, 4.68, 8.93], [12.06, 13.29, 0.13], [4.18, 13.29, 5.96], [7.68, 6.63, 5.49], [2.47, 8.71, 11.68], [12.79, 9.69, 12.68], [5.18, 5.39, 8.66], [7.36, 11.86, 7.93], [13.4, 6.95, 10.1], [2.14, 12.09, 13.59], [7.63, 5.11, 2.29], [8.28, 13.35, 0.81], [9.67, 9.77, 5.43], [0.57, 2.49, 13.45], [6.63, 4.48, 12.27], [11.29, 7.91, 1.9], [10.19, 7.12, 11.61], [4.98, 0.51, 2.65], [5.94, 9.95, 4.57], [12.55, 11.07, 3.51], [2.11, 0.58, 10.29], [7.94, 8.24, 8.87], [0.15, 7.05, 4.55], [0.14, 4.94, 7.13], [0.72, 10.87, 8.97], [11.09, 7.01, 7.0], [2.11, 10.28, 5.64], [4.62, 11.6, 10.53], [4.39, 9.02, 8.26], [3.73, 6.61, 5.41], [3.53, 3.64, 1.75], [9.88, 0.28, 9.99], [6.02, 7.95, 11.54], [4.11, 6.93, 1.2], [10.12, 2.42, 4.06], [12.95, 2.83, 10.12], [8.01, 10.97, 11.27], [0.46, 6.33, 0.38], [11.01, 10.51, 9.15]]}}, "density": {"method": "The volume that VASP's r²SCAN+rVV10 gave after the learned potential's quench.", "known_error": "It was about 4% under the measured density in 32 chalcogenide glasses and films.", "g_per_cm3": 4.85}, "thermal_conductivity": {"method": "Calculated by the harmonic theory of Allen and Feldman, in r²SCAN+rVV10 without spin, by our plane-wave PAW DFT code. That relaxed the cell's atoms again at its volume, to 0.003 eV/Å, and found its force constants by perturbation theory, at 420 eV and Γ. They were interpolated to 4×4×4 wavevectors, with the long-ranged forces of the Born charges. A mode's diffusivity sums its couplings to the others by the heat flux, and we gave that sum's delta function a Gaussian's standard deviation of 0.45 meV, which is four spacings of the lower half of the modes. The modes have Bose–Einstein statistics, and the structure is frozen at every temperature. Anharmonicity, the long free paths of sound waves, any electrons' heat and a film's interfaces are left out.", "known_error": "It usually reads low, and it failed its check on changes. For about 35 chalcogenide glasses and films at room temperature, it gave a median of about 0.75 of the measured value, and 0.6 to 1.15 for eight in ten. Most bulk selenides read about 0.7, as did Ge₂Sb₂Te₅, the best-measured film, while one laboratory's films and two Te-rich glasses mostly read high. It followed the changes among bulk Ge–Ga–Se glasses, but among like tellurides it did worse than assuming none. Other temperatures are unchecked, and many such glasses soften or crystallise below 600 K.", "at_300_k_w_per_m_k": 0.238, "along_x_y_and_z_at_300_k_w_per_m_k": [0.267, 0.255, 0.193], "by_temperature_w_per_m_k": {"100 K": 0.205, "150 K": 0.224, "200 K": 0.232, "250 K": 0.236, "300 K": 0.238, "400 K": 0.241, "500 K": 0.242, "600 K": 0.242}}, "dielectric_response": {"method": "Perturbation theory in r²SCAN+rVV10 by our DFT code, on one shifted k-point, with the ions' part from the harmonic modes at Γ. One soft mode can dominate that part in a cell.", "known_error": "These weren't checked against measurements, and defect levels in a quenched cell's gap can inflate them. In 99 chalcogenide cells the electronic constant was a median 6% above that of a method in VASP, and the static one 9%. In this cell, the program warned that the k-points may be too few for this response.", "electronic_dielectric_constant": 10.8, "static_dielectric_constant": 20.3, "mean_born_charges_e": {"As": -0.52, "Ga": 2.63, "Ge": 1.98, "Se": -2.02}}, "run_times": ["r²SCAN+rVV10 relaxation, perturbation theory with a field and Allen–Feldman sums in our DFT code (100 atoms): 3,043 s on 16 vCPUs (AMD EPYC)."]}